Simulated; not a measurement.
{"formula": "NaFeVTe3", "space_group": "P2_1/m", "property": "magnetic ground state among collinear orders", "method": {"name": "r²SCAN", "program": "dft", "known_error": "On metals of V to Ni other than oxides and halides in our tests, it told rightly whether a magnet has a net moment or is an antiferromagnet in 82 of 96, made strong magnets' net moments 14% too large on average, and gave moments to 13 of 22 that have no magnetic order. Its competing phases and elements may have used any of our builds. Put on one zero, their energies agreed within 0.13 meV per atom in nine of ten, but about one magnetic run in fifty ended in another state."}, "notes": ["The moments are spins alone, and a site's is that within a sphere whose radius is about 0.4 of its atom's shortest bond.", "A label such as Te1 counts that element's sites, in the structure's order.", "The values with spin–orbit coupling rest on a further run, with no atom moved and the spins started along c. All the others leave it out.", "Moments that are too large can reverse the polarisation's sign, as they do in iron.", "In our tests r²SCAN made most magnetic metals' net moments too large, a few by over half. A weak moment can be several times too large, and even a large one may not be real.", "r²SCAN puts the magnetic metals Cr, Fe and Co too low in energy beside many of their compounds, so this crystal's energy above the hull may be too high."], "caution": "Some of these results are doubtful; see the notes after them.", "values": {"magnetic_order": "ferrimagnetic", "kind_of_order_is_decided_in_this_method": false, "net_moment_μB_per_formula_unit": 1.63, "magnetisation_T": 0.12, "site_moments_μB": {"Fe": 3.18, "V": -1.96, "Te1": 0.11, "Te2": 0.08, "Te3": 0.13}, "spin_polarisation_at_fermi_level_percent": -37, "with_spin_orbit": {"sizes_of_spin_moments_μB": {"Fe": 3.17, "V": 1.97}, "net_spin_moment_μB_per_formula_unit": 1.58}, "without_it_on_the_same_k_points": {"sizes_of_spin_moments_μB": {"Fe": 3.17, "V": 1.96}, "net_spin_moment_μB_per_formula_unit": 1.6}, "list_of_orders": [{"order": "the ground state's order (spins opposed in none of the Fe–Fe pairs at 2.63 Å, all of the Fe–V pairs at 3.27 Å, none of the V–V pairs at 4.20 Å and none at 7.43 Å)", "energy_meV_per_magnetic_atom": 0}, {"order": "spins opposed in none of the Fe–Fe pairs at 2.63 Å, all of the Fe–V pairs at 3.27 Å, none of the V–V pairs at 4.20 Å and all at 7.43 Å", "energy_meV_per_magnetic_atom": 0.1}, {"order": "spins opposed in none of the Fe–Fe pairs at 2.63 Å, all of the Fe–V pairs at 3.27 Å, all of the V–V pairs at 4.20 Å and all at 7.43 Å", "energy_meV_per_magnetic_atom": 13.3}, {"order": "spins opposed in all of the Fe–Fe pairs at 2.63 Å, all of the Fe–V pairs at 3.27 Å, none of the V–V pairs at 4.20 Å and all at 7.43 Å", "energy_meV_per_magnetic_atom": 111}]}, "structure": {"cell": {"a": 8.491, "b": 3.845, "c": 10.105, "beta": 109.72}, "sites": [["Na", "2e", 0.2576, 0.25, 0.2265], ["Fe", "2e", 0.4308, 0.25, 0.9111], ["V", "2e", 0.8133, 0.25, 0.335], ["Te", "2e", 0.4126, 0.25, 0.6492], ["Te", "2e", 0.7628, 0.25, 0.046], ["Te", "2e", 0.9374, 0.25, 0.6291]], "relaxed_in": "r²SCAN", "starting_structure": "a calculated one from the Open Quantum Materials Database"}, "ground_state": {"method": "r²SCAN", "program": "dft", "energy_above_hull_meV_per_atom": 26}, "notes_on_the_results": {"notes": ["By their coarse meshes of k-points, the list's energies can be several meV off.", "The polarisation is averaged over about 0.1 eV, and is negative since it favours the minority spin.", "The magnetic order is undecided, since the lowest states are too close to rank with confidence. One of them has opposed spins and no net moment, and the values are for another. Spins are parallel out to 2.62 Å, and opposed in all of the Fe–V pairs at 3.27 Å and in none of the Fe–Fe pairs at 3.85 Å.", "This is the lowest state found from 23 collinear starts. The list's distances and energies, per Fe or V atom, are from rougher runs with fewer k-points, on the structure relaxed from parallel spins. Some spins of a parallel start turned over by themselves, so there is no relaxed parallel state to compare with. The list leaves out further states, from +14.6 up."]}}